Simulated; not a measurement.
{"what": "Modifying a surface, as before an etch: O replaced by 2 Br, on bare amorphous InGaZnO₄", "coverage": "1 exchange in the cell, which is 0.9 per nm²", "series": "The coverage changes, through 1, 2, 4 and 7 in the cell.", "method": "Plane-wave PAW DFT in our DFT code, with a smooth cutoff centred on 570 eV, a Γ-centred 2×2 mesh, a dipole correction, and Gaussian smearing of 0.02 eV, extrapolated to zero. Slabs and gases were relaxed in r²SCAN+rVV10. RPBE, rev-vdW-DF2 and HSE06 are single points on the r²SCAN+rVV10 structures and lattice, and of those only rev-vdW-DF2 has dispersion. The cell keeps the untreated lattice, so a modified layer can be strained. Energies have no zero-point, thermal or spin–orbit terms, and none is a barrier. Each slab's energy had a search for lower electronic states, spin-polarised ones included (a lighter one in HSE06). Each gas is the lowest of a few shapes, in each functional's own lowest spin, which needn't be the measured ground state.", "starting_surface": "Ga₁₂In₁₂Zn₁₂H₆O₅₁, over 116.4 Å². The slab was cut from a glass that the learned potential PET-MAD-S 1.6 quenched from the melt, and that r²SCAN+rVV10 relaxed to zero stress. Its lower part is held, and carries three split water molecules. That potential placed the water, and annealed the slab, and r²SCAN+rVV10 then chose among several forms. This is one patch of 1.2 nm² of one glass, whose sites differ from each other and from other patches'.", "search": "Basin hopping with short anneals, on the learned potentials PET-MAD-XS and PET-MAD-S (1.6), which have no spin, tried 5,340 structures, with the added atoms on the surface, in its bonds and beneath it. The lowest structures with other added elements were also tried here, first on a learned potential. The surface's own atoms could move, but none was added or lost beyond the exchange, which fixes only the net composition. A structure didn't count if a molecule had come off, if two like added atoms had bonded, if one lay among the held atoms, or if it stood over 6 Å above the starting top. DFT calculated 16 of them and relaxed 5, with PET-MAD-S choosing the optimiser's steps. The lowest in this cell needn't be the real surface's form, nor one that it can reach.", "known_errors": "This surface's values haven't been checked against measurements. On elemental metals, r²SCAN+rVV10 overbound 14 measured adatoms by a mean 12% of their bonds (0.41 eV), and RPBE erred by 5%. Against nine measured enthalpies of reactions among main-group gases, the bare electronic energies were off by a mean 2% (0.16 eV) in r²SCAN+rVV10, 8% in RPBE, 5% in rev-vdW-DF2 and 2% in HSE06. Against four of tungsten's fluorides, which also lack spin–orbit coupling, r²SCAN+rVV10 overbound by a mean 7% (0.9 eV). Removal energies haven't been checked against measurements, and aren't etch rates. They can jump by several eV between coverages, with how well the hole heals. Of about 1,600 whose remaining atoms another calculation also reached, a fifth were over 10% lower with the rest in its lowest known form. RPBE's removal energies can be far below the others'. In one test each on Si, TiN and HfO₂, relaxing the slabs in RPBE at its own volume raised them by 1, 5 and 19% (up to 0.65 eV), which closed under a fifth of that difference. A second search, twice as hard and from another seed, ended over 0.05 eV a cell above or below the first in 3 of 78 plain overlayers, and in 33 of 76 rebuilt layers. Those 33 differed by a median 3% of the mean reaction energy (0.04 eV), and four by over 10%. On the same structures and one k-point, VASP differed from our DFT code by a mean 0.7% in both 173 reaction energies (0.01 eV) and 100 removal energies (0.03 eV).", "lowest_structure_in_r²SCAN+rVV10": "The added atoms lie on the surface, and break none of its back bonds.", "reaction_energies_eV (negative is downhill)": [{"reaction": "O(surface) + 2 HBr(g) → 2 Br(surface) + H₂O(g)", "mean_from_the_starting_surface": {"r²SCAN+rVV10": -3.45, "RPBE": -2.58, "rev-vdW-DF2": -3.06, "HSE06": -3.17}, "methods_on_its_sign": "they agree"}, {"reaction": "O(surface) + Br₂(g) → 2 Br(surface) + 1/2 O₂(g)", "mean_from_the_starting_surface": {"r²SCAN+rVV10": -2.01, "RPBE": -1.17, "rev-vdW-DF2": -1.52, "HSE06": -1.64}, "methods_on_its_sign": "they agree"}], "taking_off_an_atom": {"about": "The energy to take one atom of the surface into the gas, alone or with ligands from within 5 Å. PET-MAD-S ranked up to 12 unlike atoms that have enough within that reach, mostly with only their own and the nearest others, and DFT relaxed what the easiest of those left behind. That had no further search, so each value is an upper bound on its reaction's energy in this cell. A lone atom was taken from a modified site. Bonds and moves are net changes, since a like atom can drop into the hole. Only these products were tried.", "from_this_surface": [{"leaves_as": "ZnBr₂(g)", "its_unpaired_electrons_in_r²SCAN+rVV10": 0, "energy_eV": {"r²SCAN+rVV10": 4.48, "RPBE": 2.76, "rev-vdW-DF2": 3.8, "HSE06": 3.79}, "methods_on_the_sign": "they agree", "bonds_cut": {"Zn–O": 2, "Zn–Br": 3}, "net_bonds_gained_by_the_rest": {"Ga–O": 1}, "its_ligands": "It had 2 of its 2 ligands already.", "atoms_tried": 3, "largest_move_of_the_rest_Å": 0.6}]}, "the_modified_layer": {"about": "All in r²SCAN+rVV10, as means over each group. For the surface's own atoms, two numbers are the values before and after the modification. Bonds are judged by distance. A back bond joins two of the starting surface's atoms, other than H and terminal groups, and counts as broken once it's 25% longer or another atom has gone into it. ICOHP (more negative for a stronger covalent bond, and not a bond energy) and the bond order ICOBI come from our DFT code's own, still provisional projection, and compare only between bonds of the same elements. Bader's charges are left out where their basins are in doubt. Löwdin's depend on the projection, and show only trends.", "added_atoms": [{"atoms": "1 Br, bonded to 3 Zn", "height_over_those_Å": 1.2, "Bader_charge_e": -0.54, "Löwdin_charge_e": -0.5, "Br–Zn": {"length_Å": 2.559, "range_Å": [2.5, 2.6], "ICOHP_eV": -1.29, "ICOBI": 0.21}}, {"atoms": "1 Br, bonded to 2 Zn", "height_over_those_Å": 1.81, "Bader_charge_e": -0.5, "Löwdin_charge_e": -0.48, "Br–Zn": {"length_Å": 2.408, "ICOHP_eV": -1.88, "ICOBI": 0.31}}], "lowest_and_highest_added_atom_over_the_starting_top_Å": [-1.0, 0.62], "mean_distance_to_the_nearest_like_added_atom_Å": {"Br": 4.04}, "the_surface's_atoms": [{"atoms": "3 Zn, bonded to 1 Br of the added atoms", "rise_Å": 0.04, "Bader_charge_e": [1.29, 1.25], "change_of_Löwdin_charge_e": -0.03, "back_bonds_an_atom": {"before": 3.3, "kept": 2.7, "lost_in_the_exchange": 0.7, "new": {"O": 0.3}}, "kept_back_bonds": {"to": "O", "length_Å": [1.95, 1.954], "ICOHP_eV": [-1.87, -1.83], "ICOBI": [0.251, 0.241]}}, {"atoms": "1 Zn, bonded to 2 Br of the added atoms", "rise_Å": 0.63, "Bader_charge_e": [1.28, 1.21], "change_of_Löwdin_charge_e": -0.06, "back_bonds_an_atom": {"before": 3.0, "kept": 2.0, "lost_in_the_exchange": 1.0}, "kept_back_bonds": {"to": "O", "length_Å": [1.943, 1.91], "ICOHP_eV": [-1.93, -1.96], "ICOBI": [0.256, 0.253]}}], "broken_back_bonds_in_the_cell": 0}, "levels_eV": {"about": "The edges are the highest filled and lowest empty levels on the mesh, from the vacuum over the top face. The whole slab's are often states of its untreated back, so the upper half's take only levels with a third or more of their weight above about the starting slab's middle, and can jump by 1 eV or more as a level crosses that share. They are a thin slab's, which may be surface states, and aren't the bulk's ionisation energy or electron affinity.", "edges": {"r²SCAN+rVV10": {"before": {"whole_slab": [-7.22, -5.3], "upper_half": [-7.22, -5.3]}, "after": {"whole_slab": [-7.23, -5.37], "upper_half": [-7.23, -5.37]}}, "HSE06": {"before": {"whole_slab": [-8.01, -4.99], "upper_half": [-8.01, -4.99]}, "after": {"whole_slab": [-8.02, -5.09], "upper_half": [-8.02, -5.09]}}}, "rise_of_the_vacuum_level_over_the_held_atoms'_potential": {"r²SCAN+rVV10": 0.11, "RPBE": 0.12, "rev-vdW-DF2": 0.07, "HSE06": 0.13}}, "other_structures": {"others_that_r²SCAN+rVV10_relaxed_to_within_0.01_to_0.2_eV_a_cell": 1, "some_with_other_sites_or_bonds (which needn't be the next lowest)": [{"r²SCAN+rVV10_energy_above_this_one_eV_a_cell": 0.1, "added_atoms": "1 Br bonded to 1 Ga; 1 Br bonded to 1 In and 1 Zn. Broken bonds of the surface's own: 1. New ones: 2."}]}, "structure": {"about": "Relaxed in r²SCAN+rVV10, in Cartesian Å, and without its 65 deepest atoms.", "cell": [[10.829, 0.0, 0.0], [0.318, 10.751, 0.0], [0.0, 0.0, 31.0]], "added": ["Br 10.32 10.23 13.97", "Br 2.86 8.69 12.36"], "others": ["O 0.52 3.88 13.33", "O 7.34 7.82 12.94", "O 10.38 6.84 12.59", "Zn 0.26 8.53 12.45", "O 3.90 3.31 12.41", "In 1.95 3.08 12.20", "Ga 10.79 5.10 12.16", "Ga 8.56 6.77 12.11", "Zn 9.09 0.26 11.88", "O 8.89 4.96 11.78", "Ga 7.17 8.94 11.52", "O 9.47 2.02 11.36", "O 7.62 10.68 11.23", "Ga 8.31 3.41 11.01", "O 6.57 2.90 10.93", "Zn 1.76 10.41 10.92", "O 1.48 1.52 10.89", "O 10.76 9.64 10.85", "Ga 4.72 3.27 10.84", "O 1.21 4.71 10.78", "O 8.47 7.84 10.56", "O 5.95 8.51 10.18", "Zn 4.10 8.69 10.10", "O 4.41 1.66 9.88", "In 6.48 1.18 9.68", "In 10.66 2.04 9.59", "O 4.27 4.55 9.59"]}, "run_times": ["r²SCAN+rVV10 relaxation of the starting surface in our DFT code, with other functionals' single points (93 atoms): 1,005 s on 16 vCPUs (Intel Xeon).", "r²SCAN+rVV10 relaxations of a gas in our DFT code, with other functionals' single points, 5 runs (2 to 3 atoms): 143 to 800 s each on 8 vCPUs (AMD EPYC).", "relaxations with the treatment undone, on the learned potential PET-MAD-S (1.6): 123 s on 16 vCPUs (Intel Xeon 6975P-C).", "HSE06 single points in our DFT code, from r²SCAN+rVV10's states (93 atoms): 36 s on one H200.", "basin hopping on the learned potentials PET-MAD-XS and PET-MAD-S (1.6), 2 runs (94 atoms): 834 to 1,419 s each on 16 vCPUs (AMD EPYC, Intel Xeon).", "r²SCAN+rVV10 relaxations of a coverage's candidates in our DFT code, with other functionals' single points (94 atoms): 2,359 s on 16 vCPUs (AMD EPYC).", "relaxations with a learned potential, and not DFT (94 atoms): 1 s on one shared H100.", "r²SCAN+rVV10 relaxations of the surfaces that products leave behind, in our DFT code, with other functionals' single points (91 atoms): 1,018 s on 16 vCPUs (AMD EPYC 9755).", "HSE06 single points in our DFT code, from r²SCAN+rVV10's states (94 atoms): 2,606 s on 32 vCPUs (AMD EPYC 9755)."]}